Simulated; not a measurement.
{"formula": "ZrS3", "space_group": "P2_1/m", "property": "the electronic and static permittivities, Born charges and optical vibrations at Γ", "method": {"name": "the dielectric response, starting from the crystal as relaxed in B3LYP", "program": "our DFT code", "run_in": "B3LYP", "by_quantity": ["birefringence: B3LYP, of the electrons alone, at long wavelengths; in size", "refractive index: B3LYP, of the electrons alone, at long wavelengths"], "in_general": "Perturbation theory gives the electronic permittivity and, except in most magnets, the Born charges. Where it can't take the ground state's functional, another stands in. Harmonic vibrations give the ions' part. Against measurements, r²SCAN's electronic permittivity was typically 5% off (HSE06's 2%), at worst 31% high or 66% low, and the top frequency 3%. Across 120 crystals, r²SCAN's static permittivity was typically 4% off below 20, and 21% above. Our DFT code gives the electrons' response and force constants. A repeat uses VASP. Our own scripts take slopes where runs give only forces or Berry phases, impose symmetry and sum rules, find the modes, and apply Gonze and Lee's formulas.", "caveats": ["Our DFT code calculated the response to a field and the vibrations at Γ by perturbation theory in B3LYP, for the relaxed crystal. The force constants come from a coarser k-mesh than usual, and are corrected by the change that r²SCAN shows between the two. The field's k-mesh was a little too coarse. So the response is corrected by two thirds of the change that r²SCAN shows from that mesh to a converged one, since HSE06's electronic permittivity changed by about that share in our tests.", "Those differ slightly, which adds to the error of any difference between the runs, and can by itself fail a check."]}, "caution": "Some of these results are doubtful; see the notes after them.", "values": {"electronic_permittivity": 4.01, "static_permittivity": 6.3, "refractive_index": 2.003, "birefringence": 0.838, "lowest_optical_vibration_at_Γ_in_cm⁻¹": 69, "highest_vibration_at_Γ_without_the_longitudinal_shift_in_cm⁻¹": 536, "highest_vibration_at_Γ_with_the_longitudinal_shift_in_cm⁻¹": 536}, "structure": {"cell": {"a": 5.271, "b": 3.694, "c": 13.564, "beta": 92.45}, "sites": [["Zr", "2e", 0.2387, 0.25, 0.397], ["S", "2e", -0.0288, 0.25, 0.7194], ["S", "2e", 0.5772, 0.25, 0.7194], ["S", "2e", 0.7462, 0.25, 0.4654]], "relaxed_in": "B3LYP", "starting_structure": "a calculated one from the Materials Project"}, "notes_on_the_results": {"notes": ["Our DFT code calculated the response to a field and the vibrations at Γ by perturbation theory in B3LYP, for the relaxed crystal. The force constants come from a coarser k-mesh than usual, and are corrected by the change that r²SCAN shows between the two. The field's k-mesh was a little too coarse. So the response is corrected by two thirds of the change that r²SCAN shows from that mesh to a converged one, since HSE06's electronic permittivity changed by about that share in our tests. Uncorrected, its mean is 3.93.", "Electronic permittivity ε∞, with the ions held: 5.32 along b, and from 2.16 to 4.56 in the plane of a and c, with a mean of 4.01. Well below the gap and above the vibrations, the mean gives a refractive index of 2.003, and the birefringence is 0.838. Light that passes straight through the layers has indices of 2.136 and 2.306, which differ by 0.169.", "Born charges in e, as means over directions: Zr +3.23 (principal values +0.99, +2.90 and +5.79), S1 −0.73 (principal values −1.68, −0.46 and −0.07), S2 −0.73 (principal values −1.68, −0.46 and −0.07), S3 −1.76 (principal values −2.43, −2.32 and −0.52).", "Static permittivity, with the ions free and the cell held: 10.5 along b, and from 2.23 to 6.32 in the plane of a and c, with a mean of 6.35. For a field straight across the layers it is 2.23. Of the 2.34 that the ions add to the mean, 1.59 comes from the vibration at 230 cm⁻¹ (kinetic energy 56% S and 44% Zr), 0.35 from that at 209 cm⁻¹ (97% S) and 0.24 from that at 275 cm⁻¹ (61% S and 39% Zr). The lowest vibration that adds 0.1 or more is at 208 cm⁻¹ (93% S), and adds 0.14. The polar vibrations' mean frequency, weighted by what each adds and taken over inverse squares, is 229 cm⁻¹.", "Optical vibrations at Γ, without the longitudinal shift, run from 69 to 536 cm⁻¹, and number 21. The lowest one's kinetic energy is 75% S and 25% Zr, and the highest one's 99% S. With the field that a long polar wave brings, the highest frequency in any direction is 536 cm⁻¹."], "on_the_method": {"caveats": ["Its layers, chains or molecules are all but unbound in this functional, so its volume probably depends on where the relaxation stopped."]}}, "run_times": {"this_calculation": ["Our DFT code, B3LYP DFPT Γ-point phonons with their ground state (8 atoms, 32 k-points): 10 min on 32 vCPUs (AMD EPYC).", "Our DFT code, r²SCAN DFPT Γ-point phonons with their ground state, 2 runs (8 atoms): 7 s (32 k-points) and 10 s (60 k-points) on 16 vCPUs (AMD EPYC).", "Our DFT code, B3LYP single point (8 atoms, 18 k-points): 7 s on 16 vCPUs (AMD EPYC).", "Our DFT code, B3LYP DFPT permittivity and Born charges with their ground state (8 atoms, 18 k-points): 3.7 min on 16 vCPUs (AMD EPYC).", "Our DFT code, r²SCAN DFPT permittivity and Born charges with their ground state (8 atoms, 18 k-points): 37 s on 4 vCPUs (AMD EPYC).", "Our DFT code, r²SCAN DFPT permittivity and Born charges with their ground state (8 atoms, 60 k-points, 126-point k-mesh for the density and further k-points of its own for the field's response): 16 s on 16 vCPUs (AMD EPYC).", "Together these used 6.8 vCPU-hours."]}}